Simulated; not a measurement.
{"formula": "Li3NbS4", "space_group": "I-43m", "property": "band gap", "method": {"name": "HSE06, without phonons or spin–orbit coupling, but for the values that name the coupling", "program": "our DFT code", "known_error": "In our tests on 150 semiconductors to which it gave 1 to 4 eV, HSE06 missed the measured gap by 0.3 eV on average, and was up to about 1 eV too narrow in ionic ones."}, "notes": ["HSE06's band edges were sought on its k-mesh, at points where the ground state's bands lie at or near their edges, and where its own levels pointed to a narrower gap. So a place that symmetry doesn't fix is usually taken from those bands, and is only rough.", "Coordinates of k are in the reciprocal axes of the conventional cell."], "caution": "The crystal's structure or ground state is in some doubt; see the notes after the results.", "values": {"band_gap_eV": 2.27, "gap_type": "indirect, but nearly direct", "valence_top_at": "near k = (0.13, 0.13, 0)", "conduction_bottom_at": "Γ", "least_direct_gap_eV": 2.28, "least_direct_gap_at": "Γ", "band_gap_with_spin_orbit_eV": 2.24}, "structure": {"cell": {"a": 10.321}, "sites": [["Li", "24g", 0.1305, 0.1305, 0.3694], ["Nb", "8c", 0.3594, 0.3594, 0.3594], ["S", "8c", 0.114, 0.114, 0.114], ["S", "24g", 0.1206, 0.1206, 0.6363]], "relaxed_in": "r²SCAN", "starting_structure": "a calculated one from the Materials Project"}, "ground_state": {"method": "r²SCAN", "program": "our DFT code", "energy_above_hull_meV_per_atom": 0, "band_gap_eV": 1.73, "magnetic_order": "none"}, "notes_on_the_results": {"notes": ["At their nearest, the two edges' k-points lie 0.11 Å⁻¹ apart.", "The gap with spin–orbit coupling is HSE06's, less the 0.03 eV that the coupling takes from the gap in r²SCAN on this structure.", "The remaining notes are on the crystal's structure and ground state.", "Only estimates put some other structures of this formula higher, so one may still be lower. They rest partly on a stored DFT result in ABINIT's r²SCAN, shifted by a fit to the scale of our DFT code's r²SCAN, and partly on a structure that a learned potential relaxed, and DFT didn't."]}, "run_times": {"this_property": ["Our DFT code, HSE06 single point with band energies (32 atoms, 3×3×3 k-mesh, bands at 5 k-points): 1.8 min on 16 vCPUs (Intel Xeon).", "Our DFT code, r²SCAN+SOC single point with band energies (32 atoms, 3×3×3 k-mesh, with a search for the band edges over many further k-points): 39 s on 16 vCPUs (AMD EPYC).", "Together these used 39 vCPU-minutes.", "Of these, the runs added for a study of the band edges with spin–orbit coupling (methods run: r²SCAN+SOC) used 10 vCPU-minutes.", "A calculation may also rest on runs that weren't added for it."]}}